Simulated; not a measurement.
{"formula": "BaLaAuSe2S", "space_group": "Cmcm", "property": "spin–orbit splittings at the band edges", "method": {"name": "r²SCAN with spin–orbit coupling", "program": "dft", "known_error": "In our tests on 11 semiconductors with no atom heavier than tellurium, r²SCAN's split-off energies were typically 5% under the measured ones (in Carrier and Wei, arXiv:cond-mat/0403409), while its gaps are usually too narrow, and its spin splittings have had only one test against measurement (Sakano et al., arXiv:1205.3005)."}, "notes": ["The bands, and so the gap, were made self-consistent with spin–orbit coupling, with no atom moved.", "The crystal has an inversion, which with time reversal keeps every level twofold, so no band's spins are split.", "Coordinates of k are in the reciprocal axes of the conventional cell.", "The remaining notes are on the crystal's structure and ground state.", "The gap in r²SCAN+rVV10 is typically 20 to 30% too narrow, by our tests."], "values": {"r²SCAN_gap_without_the_coupling_eV": 1.73, "r²SCAN_gap_with_the_coupling_eV": 1.71, "valence_top_at": "Γ", "conduction_bottom_at": "zone-boundary point k = (0, 1, 0)", "valence_spin_splitting_meV": 0, "valence_spin_splitting_coefficient_α_eV_Å": 0, "conduction_spin_splitting_meV": 0, "conduction_spin_splitting_coefficient_α_eV_Å": 0}, "structure": {"cell": {"a": 4.298, "b": 13.997, "c": 10.786}, "sites": [["Ba", "4c", 0, 0.2602, 0.25], ["La", "4a", 0, 0, 0], ["Au", "4c", 0, 0.53, 0.25], ["Se", "8f", 0, 0.3543, 0.5596], ["S", "4c", 0, 0.9251, 0.25]], "relaxed_in": "r²SCAN+rVV10", "starting_structure": "a calculated one from the Open Quantum Materials Database"}, "ground_state": {"method": "r²SCAN+rVV10", "program": "dft", "energy_above_hull_meV_per_atom": 16, "magnetic_order": "none"}, "notes_on_the_results": {"notes": ["Without the coupling, the valence edge at Γ has three levels within 177 meV. With it, the second pair of levels there lies 163 meV lower than the first, and the third 213 meV lower. The closest fit to one threefold level has a split-off energy of 90 meV, with the reverse of the coupling's sign in p orbitals. That doesn't count as a value, since unrelated levels can fit an energy so far under their spread by chance.", "Without the coupling, the conduction edge isn't a threefold level that lies clear of the other bands, so it gets no split-off energy."]}, "run_times": {"this_property": ["r²SCAN single point, 2 runs (12 atoms): 14 s (48 k-points) and 25 s (144 k-points) on 4 vCPUs (AMD EPYC).", "r²SCAN single point with band energies (12 atoms, 48 k-points, bands at 52 k-points): 10 s on 16 vCPUs (AMD EPYC).", "r²SCAN single point with band energies (12 atoms, 48 k-points, bands at 8 k-points): 17 s on 4 vCPUs (AMD EPYC).", "r²SCAN+SOC single point with band energies (12 atoms, 48 k-points, with a search for the band edges over many further k-points): 23 s on 16 vCPUs (AMD EPYC).", "Together these used 13 vCPU-minutes."]}}